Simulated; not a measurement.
{"formula": "La3RuAg2", "space_group": "Immm", "property": "relaxed structure and formation energy", "method": {"name": "r²SCAN", "program": "dft", "known_error": "On alloys and other crystals with few anions or none in our tests, it missed measured formation enthalpies by 0.05 eV per atom and volumes by 1.5% on average. Its competing phases and elements may have used any of our builds. Put on one zero, their energies agreed within 0.13 meV per atom in nine of ten, but about one magnetic run in fifty ended in another state."}, "notes": ["A learned potential took the relaxation's first steps, and DFT finished it. No distortion of lower symmetry was looked for, except any that an order of spins or orbitals brings, so the crystal may be unstable against one.", "The hull is built from a list of measured and predicted phases of these elements, in the same method. Most of those were relaxed by a learned potential and then loosely by DFT, which in a few left the potential's cell as it was.", "In our tests the cohesive energies of 22 transition metals missed by 0.4 eV per atom on average, and a compound carries its elements' errors in proportion.", "The states at the Fermi level are averaged over about 0.1 eV.", "A label such as La1 counts that element's sites, in the structure's order.", "The formation energy is relative to double hcp La, hcp Ru and fcc Ag.", "Our list of phases has no other structure of this formula, so none was compared."], "values": {"formation_energy_eV_per_atom": -0.194, "energy_above_hull_meV_per_atom": 116, "cohesive_energy_eV_per_atom": 4.17, "band_gap_eV": 0.0, "states_at_fermi_level_per_eV_per_atom": 0.72, "unenhanced_sommerfeld_coefficient_mJ_per_K2_per_mol_of_atoms": 1.7, "density_g_per_cm3": 7.0, "volume_Å3_per_atom": 29.0, "magnetic_order": "none", "dimensions_of_bonding": 3, "is_polar": false, "nearest_neighbours_Å": {"La–Ru": 2.79, "La–Ag": 3.11}, "neighbours": {"La1": "2 Ru at 3.04 Å and 4 Ag at 3.28 Å", "La2": "2 Ru at 2.79 Å (95° apart) and 4 Ag (2 at 3.11 and 2 at 3.26 Å)", "Ru": "6 La (4 at 2.79 and 2 at 3.04 Å) [octahedron, angles 85 to 95°]", "Ag": "6 La (2 at 3.11, 2 at 3.26 and 2 at 3.28 Å) [octahedron, angles 77 to 102°]"}, "shortest_distances_of_other_pairs_Å": {"La–La": 3.77}, "lowest_mixture_of_other_formulas": [{"formula": "LaAg2", "space_group": "Imma", "share_of_atoms": 0.5, "formation_energy_eV_per_atom": -0.3, "structure_is_from": "the Materials Project"}, {"formula": "La2Ru", "space_group": "Pnma", "share_of_atoms": 0.5, "formation_energy_eV_per_atom": -0.319, "structure_is_from": "OQMD"}], "energy_above_that_mixture_meV_per_atom": 116}, "structure": {"cell": {"a": 4.097, "b": 6.081, "c": 13.966}, "sites": [["La", "2a", 0, 0, 0], ["La", "4i", 0, 0, 0.3649], ["Ru", "2d", 0.5, 0, 0.5], ["Ag", "4j", 0.5, 0, 0.1832]], "relaxed_in": "r²SCAN", "before_relaxation": {"source": "a calculated one from the Alexandria database", "space_group": "Immm", "cell": {"a": 4.094, "b": 6.102, "c": 14.107}, "sites": [["La", "2a", 0, 0, 0], ["La", "4i", 0, 0, 0.3652], ["Ru", "2d", 0.5, 0, 0.5], ["Ag", "4j", 0.5, 0, 0.183]]}}, "notes_on_the_results": {"notes": ["No lower state came from starting with parallel or opposed spins."]}, "run_times": {"relaxation_and_ground_state": ["The learned potential PET-MAD, first guess at the structure, which DFT may not use (6 atoms): 8 s on 4 vCPUs (AMD EPYC).", "r²SCAN single point, 11 runs: from 11 s (6 atoms, 200 k-points, light settings) to 41 s (12 atoms, 100 k-points, spin-polarised, light settings) on 4 vCPUs (Intel Xeon), summing to 3.9 min.", "r²SCAN single point, 2 runs (12 atoms, 120 k-points, spin-polarised, light settings): 17 to 24 s each on 16 vCPUs (Intel Xeon).", "r²SCAN relaxation (6 atoms, 240 k-points, 6 steps): 31 s on 4 vCPUs (Intel Xeon).", "r²SCAN single point with band energies (6 atoms, 320 k-points, bands at 233 k-points): 19 s on 16 vCPUs (Intel Xeon).", "Together these used 34 vCPU-minutes."]}}